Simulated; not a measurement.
{"reaction": "Ga(Me-amd)3 + H2O → Ga(OH)(Me-amd)2 + HMe-amd", "what": "Exchange of Me-amd in tris(N,N'-dimethylacetamidinato)gallium with H2O, in the gas", "ligands": {"Me-amd": "N,N'-dimethylacetamidinato", "OH": "hydroxo"}, "about": "Each species is calculated as one uncharged molecule in vacuum, in its lowest form found, whatever its form in a real solid, liquid or vapour. Molecules are chosen to fill series, and some have never been made.", "series": ["Exchange of Me-amd in M(Me-amd)3 with H2O, in the gas", "Exchange of X in GaX3 with H2O, in the gas"], "method": {"program": "The DFT code, in Gaussian basis sets, with all electrons and scalar relativity (X2C).", "structures": "Shapes, conformers and spins were searched with the learned potential OrbMol-v2. The lowest few of each spin were then relaxed in PBE0-D3(BJ), which also gave the harmonic vibrations. That used x2c-TZVPPall on C and H, and the energies' basis on other atoms.", "energies": "Single points on those structures, each with a search for lower electronic states, in x2c-TZVPPall (quadruple zeta from K on) with added diffuse functions, and with no counterpoise correction. Open shells are unrestricted, and so is a singlet where that lowers it. Each species has the spin that is lowest in ωB97M-V, which is the main method. ωB97M(2) is a double hybrid.", "thermal_terms": "An ideal gas at 1 bar, of rigid rotors with PBE0-D3(BJ)'s unscaled harmonic vibrations. The entropy of modes under about 100 cm⁻¹ is damped by Grimme's formula. Only one conformer counts, so entropies and free energies of floppy molecules are rough. All the methods share these terms, and the spin–orbit shift.", "charges_and_bond_orders": "Intrinsic charges and spin populations come from the DFT code's own form of intrinsic atomic orbitals, and bond orders are Wiberg–Mayer indices in similar orbitals.", "spin_orbit_coupling": "Only degenerate radicals' first-order lowering is counted, from their PBE0 orbitals, or for a free atom from the DFT code's built-in PBE atom."}, "check_against_measurements": "This reaction counts as unchecked, as the check had too few cases like it. On 30 measured exchange enthalpies (nearly all the mean, per ligand, of replacing all of a centre's halides, methyls or hydrides with HF or water), ωB97M-V is off by a mean of 5 kJ/mol (11%), and passes the marks that were set beforehand.", "check_of_the_search": "Of 139 random reactions that were searched again, with 2.5 times the effort and other random starts, 0 of 263 species and 2 of 32 saddles came out over 4 kJ/mol lower. The largest fall in a barrier was 41 kJ/mol (13%). The reaction enthalpies moved by a mean of 0.1 kJ/mol (0.04%). That leaves out 1 whose repeat hadn't ended.", "products_less_reactants": {"enthalpy_at_298_K_kJ_per_mol": {"ωB97M-V": 1.5, "PBE0-D3(BJ)": 4.4, "r²SCAN-D4": 3.6, "ωB97M(2)": 2.4}, "agreement": "The 4 values leave its sign open, as at least one is within 4 kJ/mol of zero. They span 3 kJ/mol.", "its_parts_kJ_per_mol": {"ωB97M-V electronic energy": -3.1, "spin–orbit shift": 0.0, "PBE0-D3(BJ) zero-point energy": 10.5, "heating to 298 K": -5.9}, "PBE0-D3(BJ)_entropy_at_298_K_J_per_mol_K": 48, "ωB97M-V_Gibbs_energy_at_1_bar_kJ_per_mol": {"298 K": -13, "500 K": -26, "700 K": -40}, "D3(BJ)_dispersion's_part_of_PBE0's_value_kJ_per_mol": 19.5}, "barrier": {"path": "One step, in the reactant's spin, in which one molecule of the co-reactant binds to the centre, and passes a hydrogen to the leaving ligand's donor atom. No other mechanism was searched, and one may be faster. Any complex of the two reactants isn't calculated here. Where a Lewis acid meets a base such as NH3 or H2O, the barrier from their complex can be higher by 100 kJ/mol or more.", "search": "It's the lowest found in 32 tries with the learned potential OrbMol-v2, refined in PBE0-D3(BJ). Only the potential's own saddle, which lies close by, was followed downhill to both sides.", "check_against_measurements": "This kind of step is unchecked, as the check had no such case. A check on 9 measured activation energies (of β-hydride elimination from alkyls of B, Al and Ga, and of the decay of SiH4, Si2H6 and GeH4) missed its marks, as only 5 gave a saddle in PBE0. With ωB97M-V added for such saddles, 9 of the same cases give one, and ωB97M-V is off by a mean of 10 kJ/mol (6.3%), and most on Si2H6, whose saddle lies under its products. Its changes between like molecules are 83% off, and too few are clear for a verdict.", "notes": ["The saddle lies below the separate reactants, which first bind to each other.", "In enthalpy the saddle lies below the separate products, so parting those takes more than this barrier."], "from_the_separate_reactants_to_the_saddle_without_tunnelling": {"enthalpy_at_298_K_kJ_per_mol": {"ωB97M-V": -50.9, "PBE0-D3(BJ)": -57.6, "r²SCAN-D4": -59.7, "ωB97M(2)": -49.4}, "agreement": "The 4 values agree on its sign. They span 10 kJ/mol, or 20% of ωB97M-V's.", "its_parts_kJ_per_mol": {"ωB97M-V electronic energy": -50.7, "spin–orbit shift": 0.0, "PBE0-D3(BJ) zero-point energy": 11.9, "heating to 298 K": -12.1}, "PBE0-D3(BJ)_entropy_at_298_K_J_per_mol_K": -196, "ωB97M-V_Gibbs_energy_at_1_bar_kJ_per_mol": {"298 K": 7, "500 K": 44, "700 K": 80}, "D3(BJ)_dispersion's_part_of_PBE0's_value_kJ_per_mol": -11.6}, "saddle_in_PBE0-D3(BJ)": {"imaginary_wavenumber_cm⁻¹": 465, "breaking": [{"bond": "O–H", "length_Å": 1.132, "order": 0.48}, {"bond": "Ga–N", "length_Å": 3.06, "order": 0.0}], "forming": [{"bond": "N–H", "length_Å": 1.36, "order": 0.37}, {"bond": "Ga–O", "length_Å": 1.93, "order": 0.5}], "moving_hydrogen's_intrinsic_charge_e": 0.34, "centre's_intrinsic_charge_e": 1.02, "atoms_Å": "Ga 0.000 0.000 0.000; C 2.629 -3.240 -1.612; N 1.658 -2.360 -1.022; C 0.453 -2.756 -0.705; C 0.002 -4.173 -0.913; N -0.407 -1.887 -0.169; C -1.693 -2.341 0.305; H 2.325 -3.612 -2.598; H 2.865 -4.108 -0.986; H 3.555 -2.683 -1.753; H -0.061 -4.689 0.048; H 0.689 -4.724 -1.549; H -0.992 -4.202 -1.360; H -1.607 -3.194 0.985; H -2.372 -2.617 -0.510; H -2.169 -1.528 0.851; C 2.157 -0.933 3.709; N 1.386 -0.434 2.602; C 0.319 0.273 2.798; C -0.157 0.691 4.162; N -0.424 0.668 1.737; C -1.495 1.620 1.925; H 2.975 -1.541 3.318; H 1.580 -1.574 4.386; H 2.612 -0.138 4.314; H 0.478 0.296 4.949; H -0.169 1.779 4.243; H -1.180 0.349 4.334; H -2.274 1.254 2.604; H -1.970 1.798 0.962; H -1.138 2.581 2.313; C -3.723 0.356 -1.151; N -2.302 0.461 -0.977; C -1.562 1.120 -1.809; C -2.042 1.849 -3.026; N -0.250 1.124 -1.514; C 0.744 1.775 -2.321; H -4.130 -0.277 -0.360; H -4.241 1.321 -1.082; H -4.011 -0.104 -2.105; H -1.562 1.449 -3.921; H -1.769 2.905 -2.965; H -3.120 1.774 -3.144; H 0.793 1.373 -3.341; H 0.582 2.857 -2.397; H 1.718 1.618 -1.860; O 1.925 -0.141 0.032; H 1.962 -1.151 -0.478; H 1.989 -0.306 1.021"}}, "rates": {"method": "Transition-state theory for this one path, with no tunnelling or recrossing, for a free precursor molecule in 100 Pa of the co-reactant. It's capped where the step or its reverse would outrun the collisions of hard spheres 5 Å across. Where the two bind by over about 90 kJ/mol, most of the precursor can be held as their complex, and reacts more slowly than this. It's the forward rate alone, in the high-pressure limit, so a small molecule at a reactor's pressure can be far slower, and a surface far faster. The rates aren't checked against measurements, and an error of 10 kJ/mol changes one 8-fold at 300 °C. The methods share their entropies, whose error can be tenfold too, and isn't in the spread.", "200 °C": {"log10_of_the_rate_per_s": {"ωB97M-V": 5.6, "PBE0-D3(BJ)": 6.4, "r²SCAN-D4": 6.6, "ωB97M(2)": 5.5}, "spread_across_methods_in_powers_of_ten": 1.1, "in_ωB97M-V": {"set_by": "the saddle", "ΔH_kJ_per_mol": -53, "log10_of_the_prefactor_of_exp(−ΔH/RT)_per_s": -0.2}}, "300 °C": {"log10_of_the_rate_per_s": {"ωB97M-V": 4.8, "PBE0-D3(BJ)": 5.4, "r²SCAN-D4": 5.6, "ωB97M(2)": 4.7}, "spread_across_methods_in_powers_of_ten": 0.9, "in_ωB97M-V": {"set_by": "the saddle", "ΔH_kJ_per_mol": -54, "log10_of_the_prefactor_of_exp(−ΔH/RT)_per_s": -0.1}}, "400 °C": {"log10_of_the_rate_per_s": {"ωB97M-V": 4.3, "PBE0-D3(BJ)": 4.8, "r²SCAN-D4": 5.0, "ωB97M(2)": 4.2}, "spread_across_methods_in_powers_of_ten": 0.8, "in_ωB97M-V": {"set_by": "the saddle", "ΔH_kJ_per_mol": -54, "log10_of_the_prefactor_of_exp(−ΔH/RT)_per_s": 0.1}}}, "species": [{"species": "Ga(Me-amd)3", "name": "tris(N,N'-dimethylacetamidinato)gallium", "formula": "C12H27GaN6", "spin": "singlet", "starts_relaxed": {"by the learned potential": 32, "by DFT, until clearly higher": 1}, "in_PBE0-D3(BJ)": {"bonds_to_the_centre": [{"ligand": "Me-amd", "count": 3, "binds": "by 2 of its 2 possible donor atoms", "distances_Å": {"Ga–N": [2.058, 2.061]}, "sum_of_those_bonds'_orders": 0.91, "ligand's_intrinsic_charge_e": -0.31}], "angles_degrees": {"N–Ga–N": [64, 100, 101, 155, 156]}, "centre's_charge_e": {"intrinsic": 0.94, "Bader": 1.86}, "dipole_moment_D": 0.02, "highest_filled_level_eV": -5.26, "orbital_gap_eV": 4.97, "zero_point_energy_kJ_per_mol": 1028.9, "entropy_at_298_K_J_per_mol_K": 746, "strongest_harmonic_infrared_bands_[cm⁻¹,km/mol]": [[1281, 264], [1586, 181], [1612, 344], [1635, 1000], [2977, 754]], "atoms_Å": "Ga 0.000 0.000 0.000; C 1.979 -1.921 -1.834; N 0.966 -1.594 -0.879; C 0.147 -2.462 -0.321; C 0.220 -3.945 -0.489; N -0.762 -1.864 0.424; C -1.700 -2.560 1.247; H 1.586 -2.421 -2.729; H 2.772 -2.557 -1.419; H 2.450 -0.995 -2.166; H 0.335 -4.425 0.486; H 1.049 -4.243 -1.126; H -0.710 -4.320 -0.922; H -1.223 -3.164 2.031; H -2.358 -3.229 0.675; H -2.336 -1.829 1.747; C 2.498 -0.092 2.171; N 1.233 0.292 1.623; C 0.307 0.971 2.268; C 0.468 1.568 3.628; N -0.802 1.073 1.562; C -1.929 1.855 1.959; H 3.022 -0.701 1.433; H 2.409 -0.697 3.083; H 3.145 0.765 2.402; H 1.453 1.372 4.046; H 0.315 2.649 3.580; H -0.289 1.168 4.307; H -2.369 1.521 2.910; H -2.703 1.766 1.196; H -1.699 2.924 2.064; C -2.508 0.203 -2.151; N -1.282 0.565 -1.509; C -0.447 1.486 -1.943; C -0.695 2.397 -3.101; N 0.657 1.519 -1.223; C 1.684 2.500 -1.385; H -2.950 -0.631 -1.604; H -3.247 1.015 -2.155; H -2.373 -0.128 -3.189; H 0.080 2.263 -3.858; H -0.646 3.437 -2.773; H -1.666 2.219 -3.558; H 2.126 2.495 -2.391; H 1.338 3.524 -1.186; H 2.486 2.288 -0.677"}}, {"species": "H2O", "name": "water", "formula": "H2O", "smiles": "O", "spin": "singlet"}, {"species": "Ga(OH)(Me-amd)2", "name": "bis(N,N'-dimethylacetamidinato)(hydroxo)gallium", "formula": "C8H19GaN4O", "spin": "singlet", "starts_relaxed": {"by the learned potential": 32, "by DFT, until clearly higher": 1}, "in_PBE0-D3(BJ)": {"bonds_to_the_centre": [{"ligand": "OH", "count": 1, "distances_Å": {"Ga–O": 1.806}, "bond_order": 0.79, "relaxed_force_constant_N_per_m": 323, "ligand's_intrinsic_charge_e": -0.48}, {"ligand": "Me-amd", "count": 1, "binds": "by 2 of its 2 possible donor atoms", "distances_Å": {"Ga–N": [1.973, 2.08]}, "sum_of_those_bonds'_orders": 0.96, "ligand's_intrinsic_charge_e": -0.28}, {"ligand": "Me-amd", "count": 1, "binds": "by 2 of its 2 possible donor atoms", "distances_Å": {"Ga–N": [1.966, 2.142]}, "sum_of_those_bonds'_orders": 0.92, "ligand's_intrinsic_charge_e": -0.3}], "angles_degrees": {"N–Ga–N": [64, 65, 101, 103, 118, 155], "N–Ga–O": [102, 104, 121, 122]}, "centre's_charge_e": {"intrinsic": 1.05, "Bader": 1.86}, "dipole_moment_D": 3.93, "highest_filled_level_eV": -5.72, "orbital_gap_eV": 5.37, "zero_point_energy_kJ_per_mol": 723.4, "entropy_at_298_K_J_per_mol_K": 623, "strongest_harmonic_infrared_bands_[cm⁻¹,km/mol]": [[1290, 156], [1439, 173], [1572, 276], [1638, 702], [2991, 429]], "atoms_Å": "Ga 0.000 0.000 0.000; O 1.383 -0.546 -1.025; H 2.217 -0.330 -0.608; C -2.196 -1.939 -1.644; N -1.625 -0.768 -1.048; C -2.069 0.452 -1.235; C -3.296 0.827 -1.995; N -1.279 1.350 -0.657; C -1.540 2.756 -0.622; H -2.261 -1.872 -2.737; H -3.199 -2.165 -1.260; H -1.560 -2.793 -1.416; H -3.807 -0.045 -2.395; H -3.984 1.372 -1.345; H -3.036 1.495 -2.819; H -0.785 3.236 0.000; H -2.519 2.997 -0.188; H -1.492 3.222 -1.614; C 1.755 2.208 1.970; N 0.949 1.088 1.583; C 0.443 0.224 2.429; C 0.618 0.246 3.911; N -0.278 -0.707 1.813; C -0.957 -1.778 2.477; H 2.634 1.923 2.560; H 1.196 2.957 2.546; H 2.122 2.704 1.071; H -0.349 0.392 4.396; H 1.010 -0.712 4.258; H 1.290 1.040 4.229; H -1.627 -1.426 3.271; H -0.269 -2.509 2.921; H -1.569 -2.308 1.747"}}, {"species": "HMe-amd", "name": "N,N'-dimethylacetamidine", "formula": "C4H10N2", "smiles": "CN=C(C)NC", "spin": "singlet"}], "run_times": ["search over shapes, conformers and spins, with the learned potential OrbMol-v2, 4 runs (3 to 46 atoms): 13 to 502 s each on 4 vCPUs (AMD EPYC).", "PBE0-D3(BJ) relaxations and vibrations, in the DFT code, 2 runs (33 to 46 atoms): 299 to 868 s each on 16 vCPUs (AMD EPYC).", "single points in four functionals, with PBE0's charges and bond orders, in the DFT code, 2 runs (33 to 46 atoms): 161 to 461 s each on 16 vCPUs (AMD EPYC).", "PBE0-D3(BJ) relaxations and vibrations, in the DFT code, 2 runs (3 to 16 atoms): 7 to 44 s each on 4 vCPUs (AMD EPYC).", "single points in four functionals, with PBE0's charges and bond orders, in the DFT code, 2 runs (3 to 16 atoms): 13 to 51 s each on 4 vCPUs (AMD EPYC).", "search for the saddle point, with the learned potential OrbMol-v2 (49 atoms): 1,442 s on 4 vCPUs (Intel Xeon).", "PBE0-D3(BJ) saddle search and vibrations, in the DFT code (49 atoms): 537 s on 32 vCPUs (AMD EPYC).", "single points in four functionals, with PBE0's charges and bond orders, in the DFT code (49 atoms): 336 s on 32 vCPUs (AMD EPYC)."]}